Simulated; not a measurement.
{"formula": "SrNiRhSn2", "space_group": "P4/nmm", "property": "vacancy", "of": {"defect": "Rh vacancy", "charge": 0}, "method": {"name": "r²SCAN supercell, relaxed in a fixed cell", "program": "dft", "known_error": "In 25 pure metals the vacancy's energy was 0.3 eV from the measured one on average and up to 1.1 eV off; no alloy or metallic compound was checked, and of magnetic compounds only two oxides, whose O vacancies were 0.3 and 0.9 eV too high."}, "notes": ["It is in a supercell of 50 atoms that repeats every 10.0 Å.", "In the compound the chemical potential of Rh is at most its element's, and wherever it is lower, the vacancy costs less by as much.", "The values leave out spin–orbit coupling."], "values": {"formation_energy_with_its_atom_put_in_its_element_eV": 1.38, "the_same_with_no_atom_moved_eV": 1.7, "element_as": "fcc Rh (space group Fm-3m)", "change_of_net_moment_muB": 0.0}, "structure": {"origin_choice": 2, "cell": {"a": 4.472, "c": 10.631}, "sites": [["Sr", "2c", 0.25, 0.25, 0.2476], ["Ni", "2c", 0.25, 0.25, 0.6248], ["Rh", "2a", 0.75, 0.25, 0], ["Sn", "2b", 0.75, 0.25, 0.5], ["Sn", "2c", 0.25, 0.25, 0.8691]], "relaxed_in": "r²SCAN", "starting_structure": "a calculated one from the Open Quantum Materials Database"}, "ground_state": {"method": "r²SCAN", "program": "dft", "energy_above_hull_meV_per_atom": 0, "magnetic_order": "none"}, "notes_on_the_results": {"notes": ["Relaxing moves the nearest atoms: 4 Sn by 0.17 Å inwards.", "A learned potential (PET-OMat) gave DFT its first guess, and found no other low minimum by pushing the atoms around this vacancy."]}, "run_times": {"this_property": ["The learned potential PET-OMat, relaxations of a supercell with a vacancy (49 atoms, 1 defect position): 38 s on 16 vCPUs (AMD EPYC).", "r²SCAN relaxation in a fixed cell, 2 runs (18 k-points, 4 steps): 46 s (50 atoms) and 75 s (49 atoms) on 16 vCPUs (AMD EPYC).", "r²SCAN single point, 4 runs (49 atoms): from 48 s (18 k-points) to 3.4 min (144 k-points) on 16 vCPUs, summing to 7.3 min.", "r²SCAN single point, 2 runs (10 atoms): 23 s (90 k-points) and 2.0 min (720 k-points) on 4 vCPUs (Intel Xeon).", "Together these used 2.8 vCPU-hours.", "Its runs, timed or not, include those on the perfect crystal, but not any shared ones behind its element's energy."]}}